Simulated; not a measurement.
{"formula": "Y2TeS2", "space_group": "Immm", "property": "phonon spectrum", "method": {"name": "harmonic phonons by finite displacements in r²SCAN+rVV10", "program": "The DFT code for the forces and phonopy 4.13 for the interpolation, with our own scripts for the force constants and sums", "known_error": "In our tests of r²SCAN on insulators without moments, the highest optical frequency at Γ, without any longitudinal shift, was typically 1.3% from the measured one (91 crystals) and the entropy at 298 K 1.2% (62), with nine in ten within about 6 and 4%, but one soft polar mode was 30% too low."}, "notes": ["The force constants are from frozen waves at 10 distinct wavevectors, on a superlattice that is at least 10 Å across.", "The LO–TO splitting is from Born charges and ε∞ found by perturbation theory with r²SCAN.", "The optical frequencies at Γ are without the shift of the longitudinal modes.", "The sums over the modes are given whether or not the crystal survives to each temperature, and leave out anharmonicity and thermal expansion.", "An instability between the calculated wavevectors could be missed, as could a weak one to a uniform strain.", "The Debye temperature is that of a Debye spectrum with the same mean frequency, and can lie far from the usual one, which rests on the sound waves.", "The dispersion's lines are in the reciprocal axes of the conventional cell, and run from Γ up to the wave that doubles the primitive cell. A point with * is interpolated, which is least sure for the lowest branches, and can make a real mode imaginary. At ζ = 0 the longitudinal modes have their shift for that direction.", "Wavevectors q are in the reciprocal axes of the conventional cell.", "The values leave out spin–orbit coupling.", "The remaining notes are on the crystal's structure and ground state.", "The gap in r²SCAN+rVV10 is typically 20 to 30% too narrow, by our tests.", "With spin–orbit coupling a gap in r²SCAN+rVV10 is usually too narrow, so it needn't be nearer the real one than the gap without."], "values": {"has_imaginary_modes": false, "highest_frequency_cm-1": 367, "optical_frequencies_at_gamma_cm-1": [38, 113, 116, 129, 160, 161, 211, 229, 233, 239, 262, 314], "highest_longitudinal_frequency_at_gamma_cm-1": 367, "frequencies_at_zone_boundary_cm-1": {"q = (1/2, 1/2, 0)": [19, 85, 102, 116, 137, 138, 154, 186, 191, 220, 220, 224, 232, 321, 323], "q = (0, 1/2, 1/2)": [22, 55, 59, 102, 124, 134, 150, 179, 183, 225, 226, 227, 244, 323, 338], "q = (1/2, 0, 1/2)": [23, 70, 92, 94, 107, 113, 145, 158, 162, 226, 229, 245, 251, 289, 289], "q = (0, 0, 1)": [30, 31, 70, 74, 83, 112, 114, 138, 189, 213, 229, 237, 262, 285, 314]}, "dispersion_cm-1": {"(ζ, 0, 0)": {"ζ = 0": [0, 0, 0, 38, 113, 116, 141, 160, 161, 229, 233, 239, 262, 291, 314], "ζ = 1/4*": [28, 60, 63, 86, 110, 120, 125, 154, 159, 224, 231, 245, 269, 278, 308], "ζ = 1/2*": [23, 79, 93, 93, 95, 122, 150, 150, 163, 226, 228, 244, 253, 288, 290], "ζ = 3/4*": [27, 58, 63, 64, 111, 121, 137, 163, 165, 219, 237, 240, 251, 270, 307], "ζ = 1": [30, 31, 70, 74, 83, 112, 114, 138, 189, 213, 229, 237, 262, 285, 314]}, "(0, ζ, 0)": {"ζ = 0": [0, 0, 0, 42, 113, 116, 129, 160, 161, 211, 229, 233, 239, 314, 367], "ζ = 1/4*": [26, 30, 37, 106, 110, 131, 146, 156, 171, 217, 229, 233, 234, 318, 358], "ζ = 1/2*": [26, 55, 60, 100, 123, 136, 152, 178, 183, 224, 229, 229, 242, 323, 338], "ζ = 3/4*": [29, 68, 70, 83, 108, 115, 138, 159, 173, 216, 228, 236, 259, 304, 326], "ζ = 1": [30, 31, 70, 74, 83, 112, 114, 138, 189, 213, 229, 237, 262, 285, 314]}, "(0, 0, ζ)": {"ζ = 0": [0, 0, 0, 38, 113, 116, 129, 160, 179, 211, 229, 239, 262, 286, 314], "ζ = 1/4*": [10, 22, 25, 38, 109, 116, 130, 152, 183, 210, 229, 239, 262, 286, 314], "ζ = 1/2*": [18, 37, 42, 49, 99, 115, 133, 138, 187, 210, 229, 239, 262, 286, 314], "ζ = 3/4*": [25, 35, 58, 71, 86, 115, 122, 136, 189, 212, 229, 238, 262, 285, 314], "ζ = 1": [30, 31, 70, 74, 83, 112, 114, 138, 189, 213, 229, 237, 262, 285, 314]}}, "density_of_states": {"bin_width_cm-1": 20, "percent_of_modes": [0, 7, 3, 6, 6, 8, 8, 11, 7, 3, 4, 19, 4, 1, 2, 6, 4, 0, 0]}, "mean_frequency_cm-1": 170, "mean_frequency_by_element_cm-1": {"Y": 144, "Te": 89, "S": 235}, "debye_temperature_of_the_mean_frequency_K": 325, "widest_gap_cm-1": 19, "branch_groups": [{"branches": 9, "range_cm-1": [0, 191], "kinetic_energy_percent": {"Y": 54, "Te": 33, "S": 13}}, {"branches": 6, "range_cm-1": [210, 367], "kinetic_energy_percent": {"S": 80, "Y": 19}}], "zero_point_energy_meV_per_atom": 31.5, "vibrational_free_energy_meV_per_atom": {"50 K": 31, "100 K": 26, "200 K": 5, "298 K": -27, "600 K": -166, "1000 K": -411}, "vibrational_entropy_J_per_K_mol_atoms": {"50 K": 5.2, "100 K": 13.2, "200 K": 26.3, "298 K": 35.3, "600 K": 52.1, "1000 K": 64.7}, "isochoric_heat_capacity_J_per_K_mol_atoms": {"50 K": 7.7, "100 K": 15.5, "200 K": 21.6, "298 K": 23.3, "600 K": 24.5, "1000 K": 24.8}, "isochoric_specific_heat_at_298_K_J_per_g_K": 0.315, "mean_on_site_force_constant_N_per_m": {"Y": 129, "Te": 84, "S": 113}, "rms_displacement_along_one_axis_at_298_K_Å": {"Y": 0.092, "Te": 0.189, "S": 0.095}, "rms_displacement_along_one_axis_at_0_K_Å": {"Y": 0.04, "Te": 0.052, "S": 0.051}, "rms_displacement_by_axis_at_298_K_Å": {"Y": {"a": 0.087, "b": 0.087, "c": 0.1}, "Te": {"a": 0.086, "b": 0.304, "c": 0.089}, "S": {"a": 0.094, "b": 0.08, "c": 0.108}}}, "structure": {"cell": {"a": 4.179, "b": 5.343, "c": 13.375}, "sites": [["Y", "4i", 0, 0, 0.1668], ["Te", "2b", 0, 0.5, 0.5], ["S", "4j", 0.5, 0, 0.2981]], "relaxed_in": "r²SCAN+rVV10", "starting_structure": "a calculated one from the Materials Project"}, "ground_state": {"method": "r²SCAN+rVV10", "program": "dft", "energy_above_hull_meV_per_atom": 15, "magnetic_order": "none"}, "notes_on_the_results": {"notes": ["The zone's boundary is listed only where a wave doubles the cell. The softest mode there has 100% of its kinetic energy on Te, and moves the atoms mostly along b. Te moves furthest."]}, "run_times": {"this_property": ["r²SCAN+rVV10 single point, 7 runs (5 atoms, 192 k-points): 9 to 22 s each on 4 vCPUs (AMD EPYC), summing to 2.0 min.", "r²SCAN+rVV10 single point, 42 runs: from 11 s (10 atoms, 96 k-points) to 39 s (30 atoms, 32 k-points) on 16 vCPUs (AMD EPYC), summing to 15 min.", "r²SCAN DFPT permittivity and Born charges with their ground state (5 atoms, 120 k-points, further k-points of its own for the field's response): 33 s on 4 vCPUs (AMD EPYC).", "phonopy, phonon spectrum and thermal properties from given force constants (5 atoms): 2 s on 4 vCPUs (AMD EPYC).", "phonopy, phonon density of states from given force constants (5 atoms): 2 s on 4 vCPUs (AMD EPYC).", "phonopy, phonon dispersion from given force constants (5 atoms): 1 s on 4 vCPUs (AMD EPYC).", "Together these used 4.1 vCPU-hours."]}}